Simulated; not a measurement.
{"formula": "BaPu4S8", "space_group": "C2/m", "property": "relaxed structure and formation energy", "method": {"name": "r²SCAN+rVV10", "program": "dft", "known_error": "On compounds of Pa to Cm in our tests, with or without rVV10, it missed over 50 measured formation enthalpies by 0.07 to 0.08 eV per atom and 147 volumes by 2.2% on average."}, "notes": ["A learned potential took the relaxation's first steps, and DFT finished it. No distortion of lower symmetry was looked for, except any that an order of spins or orbitals brings, so the crystal may be unstable against one.", "The values with spin–orbit coupling rest on a further run, with no atom moved and the spins started along c. All the others leave it out. With Pa to Cm we haven't tested the coupling's effect on the formation energy against measurement, and it can differ much between functionals and between programs.", "The hull is built from a list of measured and predicted phases of these elements, in the same method. Most of those were relaxed by a learned potential and then loosely by DFT, which in a few left the potential's cell as it was.", "In our tests the cohesive energies of Th to Cm missed by up to 1 eV per atom.", "The density takes Pu's mass number as 244.", "The states at the Fermi level are averaged over about 0.1 eV.", "A label such as Pu1 counts that element's sites, in the structure's order.", "The formation energy is relative to bcc Ba, distorted δ-Pu (not its usual form, antiferromagnetic in r²SCAN+rVV10, unlike the real metal) and orthorhombic S₈.", "Our list of phases has no other structure of this formula, so none was compared.", "A partly filled 5f shell has several states in r²SCAN, and a calculation can end in one that is up to 0.1 eV per atom above the lowest, with another gap and another ranking of the magnetic orders.", "The moments on plutonium are the spins alone, without the orbital moment, which opposes the spin and is usually as large or larger. The real moments on plutonium, and their order, may be quite different, or they may vanish. With five 5f electrons plutonium's real moment is about 1 μB at most, and with six it is zero, so a larger spin here doesn't mean a larger real moment.", "Plutonium has no stable isotope, so this crystal is radioactive.", "r²SCAN+rVV10 can give a metal moments that are too large, or that the real one lacks, and can choose the wrong order."], "caution": "Some of these results are doubtful; see the notes after them.", "structure": {"cell": {"a": 13.952, "b": 8.113, "c": 10.033, "beta": 132.87}, "sites": [["Ba", "2a", 0, 0, 0], ["Pu", "4h", 0, 0.2543, 0.5], ["Pu", "4i", 0.2714, 0, 0.5392], ["S", "4i", 0.0038, 0, 0.322], ["S", "4i", 0.4758, 0, 0.2946], ["S", "8j", 0.2365, 0.2321, 0.3068]], "relaxed_in": "r²SCAN+rVV10", "before_relaxation": {"source": "a calculated one from the Alexandria database", "space_group": "C2/m", "cell": {"a": 13.909, "b": 8.054, "c": 10.142, "beta": 132.32}, "sites": [["Ba", "2a", 0, 0, 0], ["Pu", "4h", 0, 0.2534, 0.5], ["Pu", "4i", 0.2675, 0, 0.5327], ["S", "4i", 0.0043, 0, 0.3245], ["S", "4i", 0.4824, 0, 0.3054], ["S", "8j", 0.2389, 0.2328, 0.311]]}}, "values": {"formation_energy_eV_per_atom": -1.959, "energy_above_hull_meV_per_atom": 116, "cohesive_energy_eV_per_atom": 5.16, "band_gap_eV": 0.0, "states_at_fermi_level_per_eV_per_atom": 0.77, "unenhanced_sommerfeld_coefficient_mJ_per_K2_per_mol_of_atoms": 1.81, "density_g_per_cm3": 5.47, "volume_Å3_per_atom": 32.01, "magnetic_order": "ferromagnetic", "kind_of_order_is_decided_in_this_method": false, "net_moment_μB_per_formula_unit": 18.0, "formation_energy_with_spin_orbit_eV_per_atom": -1.969, "band_gap_with_spin_orbit_eV": 0.0, "states_at_fermi_level_with_spin_orbit_per_eV_per_atom": 0.81, "dimensions_of_bonding": 3, "is_polar": false, "nearest_neighbours_Å": {"Pu–S": 2.69, "Ba–S": 3.18}, "neighbours": {"Ba": "6 S (4 at 3.18 and 2 at 3.19 Å)", "Pu1": "6 S (2 at 2.72 and 4 at 2.75 Å) [PuS₆ octahedron, angles 83 to 100°]", "Pu2": "6 S at 2.69 to 2.77 Å [PuS₆ octahedron, angles 83 to 107°]", "S1": "3 Pu (2 at 2.75 and 1 at 2.76 Å) and 1 Ba at 3.19 Å", "S2": "3 Pu (1 at 2.69 and 2 at 2.72 Å)", "S3": "3 Pu (1 at 2.71, 1 at 2.75 and 1 at 2.77 Å) and 1 Ba at 3.18 Å"}, "shortest_distances_of_other_pairs_Å": {"Ba–Pu": 3.97, "Pu–Pu": 3.99}, "lowest_mixture_of_other_formulas": [{"formula": "BaPu2S5", "space_group": "P2_1/c", "share_of_atoms": 0.615, "formation_energy_eV_per_atom": -2.024, "structure_is_by_analogy": true}, {"formula": "Pu2S3", "space_group": "Pnma", "share_of_atoms": 0.385, "formation_energy_eV_per_atom": -2.157, "structure_is_by_analogy": true}], "energy_above_that_mixture_meV_per_atom": 116}, "notes_on_the_results": {"notes": ["Through its 6 S, Ba shares faces with 2 Pu, and corners with 12 Pu. Through its 6 S, Pu1 shares edges with 6 Pu, and corners with 4 Ba. Through its 6 S, Pu2 shares a face with 1 Ba, edges with 6 Pu, and corners with 2 Ba.", "The magnetic order is undecided, since the lowest states are too close to rank with confidence.", "Any gap is under 0.05 eV, as the valence and conduction bands touch or nearly do. r²SCAN puts the filled 5f levels of plutonium too high and the empty ones too low, which can close a gap, and then makes its magnetic order unreliable."]}, "run_times": {"relaxation_and_ground_state": ["The learned potential PET-OMat, first guess at the structure, which DFT may not use (13 atoms): 7 s on 4 vCPUs (AMD EPYC).", "r²SCAN+rVV10 single point (13 atoms, 3×3×3 k-mesh, spin-polarised): 3.3 min on 4 vCPUs (AMD EPYC).", "r²SCAN+rVV10 single point, 24 runs (spin-polarised): from 1.8 min (13 atoms, 108 k-points, light settings) to 13 min (26 atoms, 60 k-points, light settings) on 16 vCPUs, summing to 2.4 h.", "r²SCAN+rVV10 single point, 3 runs (26 atoms, 64 k-points, spin-polarised, light settings): 10 to 27 min each on 32 vCPUs, summing to 52 min.", "r²SCAN+rVV10 relaxation (13 atoms, 100 k-points, spin-polarised, 6 steps): 6.3 min on 16 vCPUs (Intel Xeon).", "r²SCAN+rVV10 single point, with its SCF unconverged, 2 runs (26 atoms, 64 k-points, spin-polarised, light settings): 16 to 18 min each on 16 vCPUs (Intel Xeon).", "r²SCAN+rVV10 single point with band energies, 3 runs (13 atoms, 6×6×6 k-mesh, spin-polarised): from 4.9 min (bands at 15 k-points) to 5.8 min (bands at 78 k-points) on 16 vCPUs (Intel Xeon), summing to 16 min.", "r²SCAN+rVV10 single point with density of states (13 atoms, 45 k-points, 360-point k-mesh for the density of states, spin-polarised): 1.7 min on 16 vCPUs (Intel Xeon).", "r²SCAN+rVV10+SOC single point with density of states (13 atoms, 45 k-points, 360-point k-mesh for the density of states): 6.0 min on 16 vCPUs (AMD EPYC).", "Together these used 84 vCPU-hours."]}}